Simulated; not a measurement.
{"formula": "HoTmO2(OH)2", "space_group": "Pm", "property": "band gap", "method": {"name": "HSE06, without phonons or spin–orbit coupling", "program": "our DFT code", "known_error": "In our tests on crystals other than halides to which it gave 4 to 6 eV, HSE06 missed 14 measured band gaps by 0.4 eV on average, nearly always too narrow, and 28 edges of absorption by as much, either way."}, "notes": ["Real 4f levels can lie within the gap, and absorb light below it.", "Coordinates of k are in the reciprocal axes of the conventional cell.", "The remaining notes are on the crystal's structure and ground state.", "Ho and Tm are calculated as trivalent, with their 4f electrons held in the core, so those moments and levels are left out. Their PAW files are pslibrary's, regenerated with an added f projector that was set by agreement with VASP.", "Tm's empty 4f level may really lie below the conduction band, and narrow the gap."], "values": {"band_gap_eV": 5.73, "gap_type": "indirect", "valence_top_at": "zone-boundary point k = (0, 0, 0.5)", "conduction_bottom_at": "Γ", "least_direct_gap_eV": 5.78, "least_direct_gap_at": "Γ"}, "structure": {"cell": {"a": 4.257, "b": 3.578, "c": 5.878, "beta": 109.16}, "sites": [["Ho", "1a", 0, 0, 0], ["Tm", "1b", 0.3343, 0.5, 0.6223], ["O", "1a", 0.4187, 0, 0.3759], ["O", "1a", 0.4321, 0, 0.8599], ["O", "1b", 0.8986, 0.5, 0.7559], ["O", "1b", 0.9195, 0.5, 0.2518], ["H", "1a", 0.653, 0, 0.3986], ["H", "1b", 0.6882, 0.5, 0.2384]], "relaxed_in": "r²SCAN", "starting_structure": "a calculated one from the Open Quantum Materials Database"}, "ground_state": {"method": "r²SCAN", "program": "our DFT code", "energy_above_hull_meV_per_atom": 1, "band_gap_eV": 4.71, "magnetic_order_without_4f_moments": "none"}, "run_times": {"this_property": ["Our DFT code, HSE06 single point with band energies (8 atoms, 80 k-points, bands at 3 k-points): 35 s on 16 vCPUs (Intel Xeon)."]}}